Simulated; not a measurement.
{"formula": "LaCo2SiP", "space_group": "I4mm", "property": "magnetic ground state among collinear orders", "method": {"name": "r²SCAN", "program": "dft", "known_error": "On metals of V to Ni other than oxides and halides in our tests, it told rightly whether a magnet has a net moment or is an antiferromagnet in 82 of 96, made strong magnets' net moments 14% too large on average, and gave moments to 13 of 22 that have no magnetic order. Its competing phases and elements may have used any of our builds. Put on one zero, their energies agreed within 0.13 meV per atom in nine of ten, but about one magnetic run in fifty ended in another state."}, "notes": ["The moments are spins alone, and a site's is that within a sphere whose radius is about 0.4 of its atom's shortest bond.", "Moments that are too large can reverse the polarisation's sign, as they do in iron.", "r²SCAN puts the magnetic metals Cr, Fe and Co too low in energy beside many of their compounds, so one that has been made can seem unstable, most of all where that element is among its competing phases.", "In our tests r²SCAN made most magnetic metals' net moments too large, a few by over half. A weak moment can be several times too large, and even a large one may not be real."], "caution": "Some of these results are doubtful; see the notes after them.", "values": {"magnetic_order": "ferromagnetic", "kind_of_order_is_decided_in_this_method": true, "net_moment_μB_per_formula_unit": 1.56, "magnetisation_T": 0.23, "site_moments_μB": {"Co": 0.84}, "spin_polarisation_at_fermi_level_percent": -5, "list_of_orders": [{"order": "parallel spins", "energy_meV_per_magnetic_atom": 0}, {"order": "spins opposed in none of the Co–Co pairs at 2.82 Å and all at 4.95 Å", "energy_meV_per_magnetic_atom": 6.6}, {"order": "spins opposed in 1/4 of the Co–Co pairs at 2.82 Å and none at 4.95 Å", "energy_meV_per_magnetic_atom": 50}, {"order": "spins opposed in half of the Co–Co pairs at 2.82 Å and all at 4.95 Å", "energy_meV_per_magnetic_atom": 60}, {"order": "spins opposed in all of the Co–Co pairs at 2.82 Å and none at 4.95 Å (0.6 μB on Co)", "energy_meV_per_magnetic_atom": 139}]}, "structure": {"cell": {"a": 3.996, "c": 9.885}, "sites": [["La", "2a", 0, 0, 0], ["Co", "4b", 0, 0.5, 0.2448], ["Si", "2a", 0, 0, 0.3555], ["P", "2a", 0, 0, 0.6404]], "relaxed_in": "r²SCAN", "starting_structure": "a calculated one from the Open Quantum Materials Database"}, "ground_state": {"method": "r²SCAN", "program": "dft", "energy_above_hull_meV_per_atom": 83}, "notes_on_the_results": {"notes": ["By their coarse meshes of k-points, the list's energies can be several meV off.", "The polarisation is averaged over about 0.1 eV, and is negative since it favours the minority spin.", "This is the lowest state found from ten collinear starts. The list's distances and energies, per Co, are from rougher runs with fewer k-points, on the structure relaxed from parallel spins. With the full k-points, and relaxed only where that promised a gain, the best other state lies 6.6 meV per Co higher. The list leaves out further states, from +61 up."]}}